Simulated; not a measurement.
{"series": "Cr through monolayer 1H-MoS₂ with one S vacancy in the upper face, under biaxial tension", "what_changes": "the strain", "about": "These values are gathered from the members' own records, and the series may have further members that aren't given here. A pair of members is compared in the methods that have both. The methods disagree on it if two put it in opposite orders, each by more than any stated margin, and it's otherwise too close to tell if one is within that margin. Signs are counted likewise. A percentage is null where the mean size is within the margin. Agreement between methods doesn't show that they're right.", "quantities": [{"quantity": "the barrier for one neutral atom to pass through, from where it lands on the upper face (0 where it falls into the opening; a low one can hide a deep trap, as it leaves out the energy to get away), in eV", "methods_and_checks": ["Plane-wave PAW DFT in our DFT code, on a neutral, free-standing sheet. r²SCAN+rVV10 (in TaS₂ and NbS₂, rev-vdW-DF2) relaxed the minima and paths, which the learned potential PET-MAD-S 1.6 proposed, and the other functionals are single points at its structures. The barriers are unchecked, as we found no measured one for a metal's passage through a known opening. Against related measurements, mostly on supported sheets or bulk crystals, r²SCAN+rVV10 missed two of our marks. Taking a top under the free atom's energy plus 0.3 eV as passable, it gave 4 of 5 reported outcomes (3 of them inferred with DFT's help), but not the only one that was blocked, Au at bilayer silica. For K on graphene it gave a binding 46% (0.46 eV) stronger, and a height just over 7% lower, than those on graphite, against marks of 25% and 7%. It met our marks on 6 bond lengths in graphene's holes (1.2% off on average; 4 are EXAFS fits of N-doped carbon powders) and on adatoms' sites and magnetism (5 of 6 right, but not Co's site). The search can miss a lower path or minimum. A second one, with other random starts and twice the effort, moved 5 of 58 random cases' barriers by over 0.1 eV: one down by 0.4 eV (53%), and four up by 8 to 14%. Another learned potential led DFT to a barrier over 0.1 eV lower in 2 of 27 (by 4 to 5%), and to such a deeper minimum in 1 of 28 (by 7% of its binding). Cells about twice as large moved 10 barriers by 0.05 eV on average (1.5% of their mean, but 45% of the smallest), and their binding energies by up to 7%, though the cases that depend most on the k-mesh weren't among them. In 4 cases VASP, on the same structures, differed by up to 0.02 eV in the barrier (at most 8%) and up to 0.13 eV in the binding energy (29% of that one)."], "members": [{"member": "0%", "note": "In r²SCAN+rVV10 the cell's moment is 4 μB at the upper landing and 0 at the top, so the barrier assumes that the spin changes freely on the way.", "r²SCAN+rVV10": 3.78, "HSE06+rVV10": 4.47, "rev-vdW-DF2": 2.93, "RPBE": 3.42}, {"member": "2%", "note": "In r²SCAN+rVV10 the cell's moment is 4 μB at the upper landing and 2 at the top, so the barrier assumes that the spin changes freely on the way. The top is a crossing of two electronic states, and not a smooth saddle. Other functionals would put that crossing elsewhere, so their single points there are probably too low.", "r²SCAN+rVV10": 3.81, "HSE06+rVV10": 4.25, "rev-vdW-DF2": 2.93, "RPBE": 3.28}, {"member": "4%", "note": "In r²SCAN+rVV10 the cell's moment is 4 μB at the upper landing and 0 at the top, so the barrier assumes that the spin changes freely on the way. The top is a crossing of two electronic states, and not a smooth saddle. Other functionals would put that crossing elsewhere, so their single points there are probably too low.", "r²SCAN+rVV10": 2.98, "HSE06+rVV10": 3.2, "rev-vdW-DF2": 2.25, "RPBE": 2.62}, {"member": "6%", "note": "On the way from below the atom meets a trap, out of which it has to climb about 0.9 eV in r²SCAN+rVV10, more than the barrier from that side. A negative barrier means that those single points put the top's structure under the landing's, so that they show no barrier at that structure.", "r²SCAN+rVV10": 0.91, "HSE06+rVV10": 0.84, "rev-vdW-DF2": 0.67, "RPBE": 1.01}], "agreement": {"margin": 0.1, "all methods": {"on_each_member's_sign": {"agree": 4, "disagree": 0}, "on_each_pair's_order": {"agree": 5, "disagree": 0, "too_close_to_tell": 1}}, "HSE06+rVV10 against r²SCAN+rVV10": {"on_each_member's_sign": {"agree": 4, "disagree": 0}, "on_each_pair's_order": {"agree": 5, "disagree": 0, "too_close_to_tell": 1}, "mean_difference": 0.32, "mean_absolute_difference_as_percent_of_the_mean_size": 12.4, "mean_absolute_difference_in_changes_between_members_as_percent_of_their_mean_size": 26.3}, "rev-vdW-DF2 against r²SCAN+rVV10": {"on_each_member's_sign": {"agree": 4, "disagree": 0}, "on_each_pair's_order": {"agree": 5, "disagree": 0, "too_close_to_tell": 1}, "mean_difference": -0.675, "mean_absolute_difference_as_percent_of_the_mean_size": 23.5, "mean_absolute_difference_in_changes_between_members_as_percent_of_their_mean_size": 21.5}, "RPBE against r²SCAN+rVV10": {"on_each_member's_sign": {"agree": 4, "disagree": 0}, "on_each_pair's_order": {"agree": 5, "disagree": 0, "too_close_to_tell": 1}, "mean_difference": -0.287, "mean_absolute_difference_as_percent_of_the_mean_size": 11.8, "mean_absolute_difference_in_changes_between_members_as_percent_of_their_mean_size": 19.9}}}, {"quantity": "the atom's binding energy in the deepest minimum that was found at the opening with the sheet's atoms in their places, from the free atom (positive where it binds), in eV", "methods_and_checks": ["Plane-wave PAW DFT in our DFT code, on a neutral, free-standing sheet. r²SCAN+rVV10 (in TaS₂ and NbS₂, rev-vdW-DF2) relaxed the minima and paths, which the learned potential PET-MAD-S 1.6 proposed, and the other functionals are single points at its structures. The barriers are unchecked, as we found no measured one for a metal's passage through a known opening. Against related measurements, mostly on supported sheets or bulk crystals, r²SCAN+rVV10 missed two of our marks. Taking a top under the free atom's energy plus 0.3 eV as passable, it gave 4 of 5 reported outcomes (3 of them inferred with DFT's help), but not the only one that was blocked, Au at bilayer silica. For K on graphene it gave a binding 46% (0.46 eV) stronger, and a height just over 7% lower, than those on graphite, against marks of 25% and 7%. It met our marks on 6 bond lengths in graphene's holes (1.2% off on average; 4 are EXAFS fits of N-doped carbon powders) and on adatoms' sites and magnetism (5 of 6 right, but not Co's site). The search can miss a lower path or minimum. A second one, with other random starts and twice the effort, moved 5 of 58 random cases' barriers by over 0.1 eV: one down by 0.4 eV (53%), and four up by 8 to 14%. Another learned potential led DFT to a barrier over 0.1 eV lower in 2 of 27 (by 4 to 5%), and to such a deeper minimum in 1 of 28 (by 7% of its binding). Cells about twice as large moved 10 barriers by 0.05 eV on average (1.5% of their mean, but 45% of the smallest), and their binding energies by up to 7%, though the cases that depend most on the k-mesh weren't among them. In 4 cases VASP, on the same structures, differed by up to 0.02 eV in the barrier (at most 8%) and up to 0.13 eV in the binding energy (29% of that one)."], "members": [{"member": "0%", "r²SCAN+rVV10": 2.93, "HSE06+rVV10": 3.01, "rev-vdW-DF2": 2.92, "RPBE": 2.32}, {"member": "2%", "note": "The top is a crossing of two electronic states, and not a smooth saddle. Other functionals would put that crossing elsewhere, so their single points there are probably too low.", "r²SCAN+rVV10": 3.07, "HSE06+rVV10": 3.17, "rev-vdW-DF2": 3.04, "RPBE": 2.45}, {"member": "4%", "note": "The top is a crossing of two electronic states, and not a smooth saddle. Other functionals would put that crossing elsewhere, so their single points there are probably too low.", "r²SCAN+rVV10": 3.21, "HSE06+rVV10": 3.35, "rev-vdW-DF2": 3.16, "RPBE": 2.57}, {"member": "6%", "r²SCAN+rVV10": 3.22, "HSE06+rVV10": 3.0, "rev-vdW-DF2": 3.5, "RPBE": 2.89}], "agreement": {"margin": 0.1, "all methods": {"on_each_member's_sign": {"agree": 4, "disagree": 0}, "on_each_pair's_order": {"agree": 3, "disagree": 2, "too_close_to_tell": 1}}, "HSE06+rVV10 against r²SCAN+rVV10": {"on_each_member's_sign": {"agree": 4, "disagree": 0}, "on_each_pair's_order": {"agree": 3, "disagree": 1, "too_close_to_tell": 2}, "mean_difference": 0.025, "mean_absolute_difference_as_percent_of_the_mean_size": 4.3, "mean_absolute_difference_in_changes_between_members_as_percent_of_their_mean_size": 108.9}, "rev-vdW-DF2 against r²SCAN+rVV10": {"on_each_member's_sign": {"agree": 4, "disagree": 0}, "on_each_pair's_order": {"agree": 5, "disagree": 0, "too_close_to_tell": 1}, "mean_difference": 0.0475, "mean_absolute_difference_as_percent_of_the_mean_size": 3.0, "mean_absolute_difference_in_changes_between_members_as_percent_of_their_mean_size": 100.0}, "RPBE against r²SCAN+rVV10": {"on_each_member's_sign": {"agree": 4, "disagree": 0}, "on_each_pair's_order": {"agree": 5, "disagree": 0, "too_close_to_tell": 1}, "mean_difference": -0.55, "mean_absolute_difference_as_percent_of_the_mean_size": 17.7, "mean_absolute_difference_in_changes_between_members_as_percent_of_their_mean_size": 93.1}}}]}